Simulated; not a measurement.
{"formula": "Li4TlMn3Cl12", "space_group": "P1", "property": "Bader charges", "method": {"name": "r²SCAN+U+rVV10 (U = 1.7 eV on Mn), with Bader's analysis of the density", "program": "our DFT code", "known_error": "In our tests on over 100 crystals, our DFT code's and VASP's mean charges of an element differed by 0.01 e in the median, and by about 0.3 e at most, in perchlorates, where our DFT code's match a calculation with all the electrons."}, "notes": ["Sites are numbered by element in the order of the structure's list, and are given only where an element's atoms differ by 0.05 e or more.", "A Bader charge is not an oxidation state: in a salt it's usually smaller, and in an alloy it also counts how the atoms share the space.", "Our own script averages the atoms' charges, and gives any maximum of the density on a bond between two like atoms of a non-metal or metalloid to those atoms.", "The values leave out spin–orbit coupling.", "The remaining notes are on the crystal's structure and ground state.", "In our tests on five chlorides and bromides, the gap in r²SCAN with a U was up to 1.5 eV too narrow.", "r²SCAN+U+rVV10 can choose the wrong magnetic order, or give one to a crystal that really has none.", "With a U, an order of the d orbitals can distort a crystal far more than it really does."], "caution": "The crystal's structure or ground state is in some doubt; see the notes after the results.", "structure": {"cell": {"a": 7.988, "b": 8.203, "c": 8.244, "alpha": 108.91, "beta": 105.65, "gamma": 109}, "sites": [["Li", "1a", 0, 0, 0], ["Li", "1a", 0.1279, 0.4109, 0.4778], ["Li", "1a", 0.4485, 0.3588, 0.9657], ["Li", "1a", 0.7321, 0.1507, 0.866], ["Tl", "1a", 0.0038, 0.848, 0.4691], ["Mn", "1a", 0.1576, 0.5854, 0.0652], ["Mn", "1a", 0.5331, 0.0469, 0.1712], ["Mn", "1a", 0.6841, 0.4471, 0.6409], ["Cl", "1a", 0.0189, 0.5654, 0.7062], ["Cl", "1a", 0.0903, 0.2394, 0.8992], ["Cl", "1a", 0.2046, 0.931, 0.1787], ["Cl", "1a", 0.2465, 0.6428, 0.3902], ["Cl", "1a", 0.3684, 0.3317, 0.628], ["Cl", "1a", 0.4139, 0.0247, 0.8517], ["Cl", "1a", 0.4916, 0.707, 0.0882], ["Cl", "1a", 0.5873, 0.3933, 0.3035], ["Cl", "1a", 0.6566, 0.1366, 0.542], ["Cl", "1a", 0.7177, 0.7562, 0.7296], ["Cl", "1a", 0.7989, 0.4856, 0.9912], ["Cl", "1a", 0.8735, 0.1426, 0.2005]], "relaxed_in": "r²SCAN+U+rVV10 (U = 1.7 eV on Mn)", "starting_structure": "a calculated one from the Alexandria database"}, "values": {"mean_charges_e": {"Li": 0.91, "Tl": 0.8, "Mn": 1.51, "Cl": -0.75}, "charges_of_unlike_sites_e": {"Mn1": 1.45, "Mn2": 1.46, "Mn3": 1.62, "Cl1": -0.67, "Cl2": -0.83, "Cl3": -0.78, "Cl4": -0.75, "Cl5": -0.68, "Cl6": -0.8, "Cl7": -0.76, "Cl8": -0.75, "Cl9": -0.64, "Cl10": -0.65, "Cl11": -0.8, "Cl12": -0.84}, "mean_basin_volumes_Å3": {"Li": 3.6, "Tl": 33.0, "Mn": 10.7, "Cl": 29.9}}, "ground_state": {"method": "r²SCAN+U+rVV10", "program": "our DFT code", "energy_above_hull_meV_per_atom": 56, "magnetic_order": "ferrimagnetic"}, "notes_on_the_results": {"notes": ["The remaining notes are on the crystal's structure and ground state.", "The crystal's relaxation began in space group R32 with 20 atoms in the primitive cell, and didn't keep that symmetry.", "Against the structure on which the magnetic orders were first compared, the lowest one's relaxation strains the crystal by up to 7.2% and shifts atoms by up to 1.63 Å."]}, "run_times": {"this_property": ["Our DFT code, r²SCAN+U+rVV10 single point with Bader charges (40 atoms, 128 k-points, spin-polarised): 7.1 min on 32 vCPUs (Intel Xeon)."]}}